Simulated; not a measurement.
{"formula": "Gd3Ga5O12", "space_group": "Ia-3d", "property": "the elastic constants, and the bulk, shear and Young's moduli", "method": {"name": "small strains, starting from the crystal as relaxed in optB86b-vdW", "program": "VASP 6.6.1", "run_in": "optB86b-vdW", "as_run": ["VASP strained the relaxed crystal, in optB86b-vdW."], "in_general": "The cell is strained slightly along each independent direction, its atoms are relaxed, and the elastic constants are read from the stresses, in the ground state's own method and magnetic order. The moduli are Hill's means for a dense polycrystal at 0 K. They say how a perfect crystal gives at first, and nothing of when it yields or breaks. Our DFT code, VASP or ABINIT gives the forces and stresses, and our own scripts fit the constants to them. Outside our DFT code they also relax the atoms, and they correct VASP's stress for its cutoff."}, "notes": ["VASP strained the relaxed crystal, in optB86b-vdW."], "structure": {"cell": {"a": 12.426}, "sites": [["Gd", "24c", 0.125, 0, 0.25], ["Ga", "16a", 0, 0, 0], ["Ga", "24d", 0.375, 0, 0.25], ["O", "96h", 0.0281, 0.0552, 0.6496]], "relaxed_in": "optB86b-vdW", "starting_structure": "a measured one from the Crystallography Open Database"}, "values": {"bulk_modulus_in_GPa": 162, "shear_modulus_in_GPa": 79, "Young's_modulus_in_GPa": 205}, "notes_on_the_results": {"notes": ["Elastic constants in GPa (atoms relaxed under strains of about 1%, averaged over magnetic domains): C₁₁ = 263, C₁₂ = 112, C₄₄ = 82.2.", "A polycrystal, by Hill's mean: bulk modulus 162 GPa, shear modulus 79.4 GPa, Young's modulus 205 GPa, Poisson's ratio 0.29."]}, "run_times": {"this_calculation": ["The learned potential PET-OMat, finite-difference Hessian to precondition DFT's relaxation, 5 runs (80 atoms): 16 to 28 s each on 4 vCPUs (Intel Xeon), summing to 2.1 min.", "VASP, optB86b-vdW relaxation in a fixed cell for the elastic constants, 5 runs (80 atoms, 3×3×3 k-mesh, spin-polarised): from 59 min (2 steps) to 2.3 h (3 steps) on 32 vCPUs, summing to 9.3 h.", "Together these used 298 vCPU-hours."]}}